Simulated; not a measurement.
{"formula": "ZrCr2Al4", "space_group": "I4/mmm", "property": "altermagnetism and spin splitting", "method": {"name": "r²SCAN", "program": "dft", "known_error": "Its classing of a given order agreed with a second analysis for all 137 antiferromagnets in our tests, so it is as sure as the calculated order and structure."}, "notes": ["The remaining notes are on the crystal's structure and ground state.", "r²SCAN puts the magnetic metals Cr, Fe and Co too low in energy beside many of their compounds, so one that has been made can seem unstable, most of all where that element is among its competing phases.", "r²SCAN can give a metal moments that are too large, or that the real one lacks, and can choose the wrong order."], "values": {"is_altermagnet": false, "largest_spin_moment_within_a_sphere_μB": 2.79}, "structure": {"cell": {"a": 6.594, "c": 5.106}, "sites": [["Zr", "2a", 0, 0, 0], ["Cr", "4d", 0, 0.5, 0.25], ["Al", "8h", 0.3046, 0.3046, 0]], "relaxed_in": "r²SCAN", "starting_structure": "a calculated one from the Alexandria database"}, "ground_state": {"method": "r²SCAN", "program": "dft", "energy_above_hull_meV_per_atom": 68, "magnetic_order": "antiferromagnetic"}, "notes_on_the_results": {"notes": ["In the calculated order, spins are opposed in all of the Cr–Cr pairs at 2.55 Å. The real crystal's pattern can be another.", "It isn't an altermagnet, since a translation takes one spin's atoms to the other's, which makes the two spins' bands the same at every k-point. None of the orders that were searched is one."]}}